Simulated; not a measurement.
{"formula": "LaAgZnIn", "space_group": "F-43m", "property": "optical response and colour of a metal", "method": {"name": "r²SCAN", "program": "dft", "known_error": "In our tests on 21 metals, its reflectance near 633 nm missed the measured one by 4 percentage points in the median, but by 19 to 28 in copper, TiN and AuAl₂, and in an earlier test by 38 in VN."}, "notes": ["The spectrum is that of independent particles, without local fields or spin–orbit coupling. The free electrons' damping isn't calculated, but taken as 0.1 eV. The transitions between bands are smeared by 0.1 eV, and their lifetimes, which would smooth peaks and dips, are left out.", "A reflectance is a flat surface's at normal incidence, and the colour is that of its mirror reflection in daylight. They and ε are means over polarisations. The film is free-standing and has that mean ε, and the sunlight is AM1.5G. The sphere is far smaller than the wavelength, and a value for a range is a mean over photon energy. The dip is the lowest clear local minimum from 390 to 750 nm, and its place is only rough.", "r²SCAN puts the filled d bands of Ag too high, so any transitions from them begin too low, in a true metal by some tenths of an eV. r²SCAN misplaces the f levels of La, so the transitions from or to them are unreliable.", "The lowest plasmon is taken as the first energy at which ε₁ rises through zero with an ε₂ under 2, or under 5 if that zero is sharp. The strongest peak of energy loss can lie far higher. Over 8 eV ε₁ often grazes zero, so the plasmon can be many eV wide, and another zero could have counted. Its energy hasn't been tested against measurement."], "structure": {"cell": {"a": 7.127}, "sites": [["La", "4a", 0, 0, 0], ["Ag", "4c", 0.25, 0.25, 0.25], ["Zn", "4d", 0.75, 0.75, 0.75], ["In", "4b", 0.5, 0.5, 0.5]], "relaxed_in": "r²SCAN", "starting_structure": "a calculated one from the Alexandria database"}, "values": {"unscreened_plasma_energy_of_free_electrons_eV": 5.52, "lowest_plasmon_eV": 12.15, "interband_onset_eV": null, "reflectance_percent": {"450 nm": 48, "550 nm": 58, "633 nm": 68, "650 nm": 68}, "permittivity_at_633_nm": {"ε1": -12, "ε2": 18}, "dip_in_reflectance": {"wavelength_nm": 410, "reflectance_percent": 45}, "interband_ε2": {"0.5 eV": 8.3, "0.75 eV": 11, "1 eV": 30, "1.25 eV": 32, "1.5 eV": 37, "2 eV": 16, "3 eV": 11, "5 eV": 6.1}, "plasmonic_quality_−ε1/ε2_at_633_nm": 0.69, "colour_CIELAB": {"L*": 82, "a*": 2, "b*": 11, "C*": 11}, "sunlight_absorbed_by_an_opaque_piece_percent": 38, "daylight_through_a_10_nm_film_percent": 30, "absorption_of_a_small_sphere_in_water_um2_per_um3": {"400 to 700 nm": 20, "700 to 1350 nm": 4.2}, "mean_interband_ε2_from_800_to_2500_nm": 24}, "ground_state": {"method": "r²SCAN", "program": "dft", "energy_above_hull_meV_per_atom": 49, "magnetic_order": "none"}, "notes_on_the_results": {"notes": ["The mean ε₁ first rises through zero at 0.86 eV, but with an ε₂ of 23 that is too damped to count as a plasmon. The lowest zero that is sharp, or has little loss, is the plasmon at 12.15 eV.", "Up to 8 eV, the mean ε₂ of the transitions between bands has local peaks of 37 at 1.4 eV and 4.2 at 7.6 eV. It is already over 1 at 0.3 eV, the lowest energy that is looked at, so no onset is given. A clear window, in which it stays under 1 just above the plasmon, is looked for only where the plasmon lies under 5 eV.", "The absorption of a small sphere of it in water has no strong, clear peak between 0.5 and 5 eV, but rises to 85 μm² per μm³ by 5 eV. The sphere's plasmon needs ε₁ near −3.5 and a small ε₂."]}, "run_times": {"this_property": ["r²SCAN single point with independent-particle optics (4 atoms, 9×9×9 k-mesh, 67 bands, k·p interpolation between the k-points): 33 s on 4 vCPUs (AMD EPYC)."]}}